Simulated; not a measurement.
{"formula": "NiC6N2H4Br2", "space_group": "Pmc2_1", "property": "surface energy and band edges", "of": {"face": "(0 2 1)", "terminations": ["H (out of NiH), with H (out of CH2Br) at 0.81 Å, C (out of C2N) at 1.06 Å, C at 1.51 Å, HBr2 (out of CNHBr3) at 1.76 Å, C at 1.98 Å, N at 2.81 Å, NiH at 3.13 Å, half a plane of C at 3.33 Å, NiH at 3.48 Å, C (out of CH) at 3.71 Å, CN at 4.17 Å, CHBr (out of CH2Br) at 4.34 Å and C2N at 4.57 Å beneath it as cut", "H (out of CH2Br), with H (out of CH) at 0.70 Å, half a plane of C at 1.04 Å, C at 1.42 Å, H at 1.73 Å, C at 2.01 Å, CNBr (out of CNHBr3) at 2.73 Å, H at 3.14 Å, CN (out of C2N) at 3.31 Å, CHBr (out of CH2Br) at 3.51 Å, CN at 3.72 Å, CH at 4.18 Å, Ni (out of NiH) at 4.42 Å and 2 C at 4.54 Å beneath it as cut"]}, "method": {"name": "r²SCAN+rVV10 on a slab", "program": "dft"}, "notes": ["The cut isn't flat, but goes round some atoms.", "The cut breaks 0.8 Ni–N (1.97 Å) bonds per nm², for the two new faces together.", "The slab's two sides differ, so its energy and stress are their means, and any pair of numbers is in the order of the terminations.", "The slab is bare and stoichiometric. A learned potential (PET-OMat) chose its cut.", "The remaining notes are on the crystal's structure and ground state.", "Without a U, the gap in r²SCAN+rVV10 of a compound with moments on an open d shell can be several times too narrow.", "r²SCAN+rVV10 can choose the wrong magnetic order, or give one to a crystal that really has none."], "caution": "Some of these results are doubtful; see the notes after them.", "values": {"mean_surface_energy_J_per_m2": null, "ionisation_energy_eV": null, "electron_affinity_eV": null}, "structure": {"cell": {"a": 3.682, "b": 7.131, "c": 15.83}, "sites": [["Ni", "2a", 0, 0.101, 0], ["C", "2a", 0, 0.1426, 0.3364], ["C", "2a", 0, 0.1591, 0.1841], ["C", "2a", 0, 0.2517, 0.2617], ["C", "2a", 0, 0.4394, 0.1123], ["C", "2a", 0, 0.448, 0.2637], ["C", "2a", 0, 0.459, 0.6872], ["N", "2a", 0, 0.0492, 0.3958], ["N", "2a", 0, 0.2512, 0.1108], ["H", "2a", 0, 0.0078, 0.1807], ["H", "2a", 0, 0.3077, 0.684], ["H", "2a", 0, 0.4772, 0.8233], ["H", "2a", 0, 0.4906, 0.5517], ["Br", "2b", 0.5, 0.1172, 0.5569], ["Br", "2b", 0.5, 0.311, 0.9386]], "relaxed_in": "r²SCAN+rVV10", "starting_structure": "a measured one from the Crystallography Open Database", "slab": {"atoms": 150, "thickness_A": 17.4, "surface_cell": {"a": 3.68, "b": 32.45, "gamma": 90.0}}}, "ground_state": {"method": "r²SCAN+rVV10", "program": "dft", "energy_above_hull_meV_per_atom": 246, "magnetic_order": "ferromagnetic", "kind_of_order_is_decided_in_this_method": false}, "notes_on_the_results": {"notes": ["As cut, the slab has an electric field inside, from a polar cut or from charge that passes between its sides, and it wasn't relaxed. Another termination of this face needn't have one. Such a field tilts a slab's levels, and makes its energy depend on its thickness. So its figures are unreliable, and none is given as a value.", "The remaining notes are on the crystal's structure and ground state.", "The magnetic order is undecided, since the lowest states are too close to rank with confidence."], "on_the_method": {"known_error": "None applies, since it gives no value."}}, "run_times": {"this_property": ["The learned potential PET-OMat, first guess at the structure, which DFT may not use (30 atoms): 10 s on 4 vCPUs (Intel Xeon).", "The learned potential PET-OMat, screening and relaxations of candidate slabs, 5 runs: from 4.0 min (at most 96 atoms, 1 face) to 11 min (at most 200 atoms, 5 faces) on 16 vCPUs (AMD EPYC), summing to 33 min.", "r²SCAN+rVV10 relaxation in a fixed cell, 4 runs (spin-polarised, cell with vacuum): from 1.8 min (60 atoms, 10 k-points, 8 steps) to 7.7 min (150 atoms, 6 k-points, 12 steps) on 16 vCPUs (Intel Xeon), summing to 17 min.", "r²SCAN+rVV10 single point, 14 runs (spin-polarised): from 18 s (30 atoms, 42 k-points) to 6.4 min (150 atoms, 6 k-points, cell with vacuum) on 16 vCPUs (Intel Xeon), summing to 27 min.", "r²SCAN+rVV10 single point with band energies, 3 runs (spin-polarised): from 17 s (30 atoms, 24 k-points, bands at 1 k-point) to 5.9 min (150 atoms, 6 k-points, bands at 14 k-points, cell with vacuum) on 16 vCPUs (Intel Xeon), summing to 8.9 min.", "HSE06 single point with band energies (30 atoms, 24 k-points, bands at 4 k-points, spin-polarised): 2.1 min on 16 vCPUs (AMD EPYC).", "HSE06 single point, 2 runs (spin-polarised, cell with vacuum): 4.1 min (60 atoms, 4 k-points) and 5.2 min (90 atoms, 2 k-points) on 16 vCPUs (Intel Xeon).", "Together these used 26 vCPU-hours.", "These runs were for 6 cuts of its faces together."]}}